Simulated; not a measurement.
{"formula": "La5Pd2O12", "space_group": "C2/m", "property": "electric field gradients and quadrupole couplings", "method": {"name": "r²SCAN", "program": "dft", "known_error": "In our tests on 74 crystals, none a known magnet or with a U, 83 quadrupole couplings lay typically 10% from the measured ones, but small ones can be far off, and in four salts with nearly degenerate d orbitals Fe's Mössbauer splittings were mostly 1.6 to 3 times too large."}, "notes": ["The gradients are for atoms at rest. Vzz is the tensor's principal value of largest size. A coupling is the size of eQVzz/h, for the isotope's tabulated quadrupole moment Q (Stone, IAEA, INDC(NDS)-0833, 2021). A site's number counts its element's sites in the structure's order.", "The gradients are those of the magnetic state, whose order, uneven filling of the orbitals or slight distortion can give a site a gradient or an asymmetry that the structure's symmetry forbids. Where it makes a site's atoms differ, the largest is given. An NQR line leaves out the hyperfine field of that order, which would split it.", "The remaining notes are on the crystal's structure and ground state.", "Without a U, r²SCAN can turn an insulating oxide or halide with moments into a metal.", "r²SCAN can give a metal moments that are too large, or that the real one lacks, and can choose the wrong order."], "caution": "Some of these results are doubtful; see the notes after them.", "values": {"sites": {"La1": {"Vzz_1e21_V_per_m2": -22.6, "asymmetry": 0.42, "Vzz_axis": "at 38° to its shortest bond (to O)", "isotope": "139La", "quadrupole_coupling_size_MHz": 112, "highest_NQR_line_MHz": 23.6}, "La2": {"Vzz_1e21_V_per_m2": 4.2, "asymmetry": 0.29, "Vzz_axis": "towards a neighbouring O", "isotope": "139La", "quadrupole_coupling_size_MHz": 20.9, "highest_NQR_line_MHz": 4.44}, "La3": {"Vzz_1e21_V_per_m2": 1.63, "asymmetry": 0.3, "Vzz_axis": "towards a neighbouring O", "isotope": "139La", "quadrupole_coupling_size_MHz": 8.14, "highest_NQR_line_MHz": 1.73}, "Pd": {"Vzz_1e21_V_per_m2": null}, "O1": {"Vzz_1e21_V_per_m2": -13.3, "asymmetry": 0.37, "isotope": "17O", "quadrupole_coupling_size_MHz": 8.21, "highest_NQR_line_MHz": 2.4}, "O2": {"Vzz_1e21_V_per_m2": -11.2, "asymmetry": 0.52, "isotope": "17O", "quadrupole_coupling_size_MHz": 6.91, "highest_NQR_line_MHz": 1.98}, "O3": {"Vzz_1e21_V_per_m2": 0.85, "asymmetry": 0.91, "isotope": "17O", "quadrupole_coupling_size_MHz": 0.529, "highest_NQR_line_MHz": 0.142}, "O4": {"Vzz_1e21_V_per_m2": 11.3, "asymmetry": 0.07, "isotope": "17O", "quadrupole_coupling_size_MHz": 7.0, "highest_NQR_line_MHz": 2.1}}}, "structure": {"cell": {"a": 12.972, "b": 6.096, "c": 7.704, "beta": 107.12}, "sites": [["La", "2a", 0, 0, 0], ["La", "4i", 0.305, 0, 0.6628], ["La", "4i", 0.3068, 0, 0.1433], ["Pd", "4h", 0, 0.2457, 0.5], ["O", "4i", 0.0001, 0, 0.669], ["O", "4i", 0.499, 0, 0.6701], ["O", "8j", 0.1536, 0.2477, 0.0773], ["O", "8j", 0.1599, 0.261, 0.5794]], "relaxed_in": "r²SCAN", "starting_structure": "a guess, made by putting other elements into another crystal's structure, and relaxing or resizing it with learned potentials"}, "ground_state": {"method": "r²SCAN", "program": "dft", "energy_above_hull_meV_per_atom": 0, "magnetic_order": "ferromagnetic"}, "notes_on_the_results": {"notes": ["In 10²¹ V/m², Vzz comes out as −5.41 (asymmetry 0.47) at Pd. That isn't given as a value, since it's what is left of large parts that cancel, on which our codes have disagreed.", "At O1, O2, O3 and O4, a coarser mesh of k-points may change the gradient by up to a quarter, or by 0.04 × 10²¹ V/m² where it is small.", "Where the asymmetry is near 1, Vzz's sign and axis say little."]}, "run_times": {"this_property": ["r²SCAN single point with electric field gradients, 2 runs (19 atoms, spin-polarised): 55 s (300 k-points) and 2.1 min (672 k-points) on 16 vCPUs (AMD EPYC)."]}}